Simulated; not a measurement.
{"formula": "Nb2CS", "space_group": "P6_3/mmc", "property": "dilute substitutional solute", "of": {"solute": "Al"}, "method": {"name": "r²SCAN supercell, relaxed in a fixed cell and corrected for its strain", "program": "dft", "known_error": "In pure non-magnetic metals, plain r²SCAN missed 22 measured heats of solution by 0.13 eV on average and up to 0.5, 32 changes of volume by 0.6 Å³ and up to 3.8, with transition metals' the worst, and 18 bindings with a vacancy by 0.07 eV and up to 0.2, and all three heats at saturation were 0.3 to 0.7 eV too high; no compound was checked."}, "notes": ["One atom of Al took the place of one of S or Nb or C in a supercell of 72 atoms that repeats every 10.0 Å, and the atoms were relaxed in the fixed cell. Each of three unlike sites was calculated.", "Only the kinds of vacancy beside the solute were calculated, and the host's commonest may be another."], "structure": {"cell": {"a": 3.325, "c": 11.542}, "sites": [["Nb", "4f", "1/3", "2/3", 0.5941], ["C", "2a", 0, 0, 0], ["S", "2c", "1/3", "2/3", 0.25]], "relaxed_in": "r²SCAN", "starting_structure": "a calculated one from the Materials Project"}, "values": {"replaces": "S", "heat_of_solution_from_its_element_eV": 0.69, "chemical_potential_of_the_replaced_atom_for_that_heat_from_its_element_eV": -2.07, "heat_of_solution_at_saturation_eV": 1.32, "change_of_volume_Å3_per_solute_atom": 1.9, "strongest_binding_with_a_neighbouring_vacancy_that_is_not_rare_at_that_chemical_potential_eV": -0.14, "that_vacancy_is_of": "S"}, "ground_state": {"method": "r²SCAN", "program": "dft", "energy_above_hull_meV_per_atom": 18, "magnetic_order": "none"}, "notes_on_the_results": {"notes": ["Its heat of solution on S is 0.69 eV, counted from fcc Al (space group Fm-3m). That is for the growth of the host that favours the solute most, with a chemical potential, counted from the element at 0 K, of −2.07 eV for S, in equilibrium with solid Nb₂C from the Materials Project, solid Nb₃S₄ from the Materials Project and solid Nb₆C₅ (structure by analogy). The heat would be 1.08 eV on Nb and 2.42 eV on C, in the growth that favours each. At saturation the heat on S is 1.32 eV, with chemical potentials, counted from the elements at 0 K, of −0.64 eV for Al and −2.07 eV for S, in equilibrium with solid Nb₂C from the Materials Project, solid Nb₃S₄ from the Materials Project, solid Nb₆C₅ (structure by analogy) and solid Nb₃Al₂C from the Materials Project. That heat depends on how stable solid Nb₆C₅ really is, for which only a predicted structure was used. The higher the heat at saturation, the less dissolves.", "With the Al on S, relaxing moves the nearest atoms: 6 Nb by 0.01 Å outwards. The Al stays on the site, and as nearest neighbours has 6 Nb at 2.64 Å. By the cell's stress and the host's bulk modulus, each atom of Al would swell the crystal by 1.9 Å³, or 14% of a mean atom's volume. This state has no moments, and no run started with one on the solute.", "On Nb the Al would change the volume by −2.2 Å³, and has 3 C at 2.08 Å and 3 S at 2.54 Å. On C it would change the volume by +12.1 Å³, and has 6 Nb at 2.45 to 2.54 Å.", "Its binding energy with a vacancy of S at 3.33 Å is −0.14 eV, so they repel. There the Al, which is on S, moves 0.07 Å towards the empty site. With other neighbours it is −0.27 eV for Nb at 2.63 Å. Each is counted from the solute and the vacancy in cells of their own, with every cell corrected for its strain. A lone vacancy takes 0.64 eV on S and 1.05 eV on Nb, in the growth for which the heat of solution is given. A kind that takes over 0.3 eV more than the cheapest is rare, and its binding doesn't count.", "No site between the atoms was calculated. Each cell was relaxed again after the Al, or a lone vacancy's neighbour, had been pushed 0.3 Å off its place, so that no symmetry could hold it. That lowered the cell's energy by 0.14 eV for the lone Al on C, and the results above are for that form. A lower form may still have been missed. Zero-point motion and the entropy of vibrations are left out."]}, "run_times": {"this_property": ["Choice of a supercell: 4 s on 16 vCPUs (AMD EPYC).", "r²SCAN single point, 3 runs (8 atoms, 1,620 k-points): 19 s each on 4 vCPUs, summing to 57 s.", "r²SCAN single point, 16 runs: from 24 s (72 atoms, 3×3×3 k-mesh, spin-polarised) to 6.6 min (72 atoms, 180 k-points) on 16 vCPUs, summing to 32 min.", "r²SCAN relaxation in a fixed cell, 22 runs (3×3×3 k-mesh): from 19 s (72 atoms, 5 steps) to 2.6 min (71 atoms, 6 steps) on 16 vCPUs, summing to 24 min.", "Together these used 15 vCPU-hours.", "Its runs, timed or not, include those on the perfect crystal, but not any shared ones behind its elements' energies and its competing phases."]}}